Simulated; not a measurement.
{"material": "amorphous As₂₇Se₇₃", "family": "infrared chalcogenide glasses", "design": {"base": "Se", "second": "As", "second_percent": 27, "third": null, "third_percent": 0, "fourth": null, "fourth_percent": 0}, "nominal_atomic_percent": {"As": 27.0, "Se": 73.0}, "method": "One cell of this glass, which learned potentials quenched from the melt and DFT then relaxed. One cell's values scatter about the glass's. The melts were cooled under a load, which was chosen to bring six trial glasses near their measured densities. So fast a quench leaves more disorder than a real glass has, and the composition may really crystallise or unmix. The cells were relaxed in r²SCAN+rVV10 at one k-point, without spin, first by VASP and then more tightly by our DFT code, which moved this cell's atoms by up to 2.10 Å. The density, the neighbours, the spectrum and HSE06's levels are our DFT code's, of the cells as it left them. The moduli, the formation energy and any dielectric constant are VASP's, of the cells as VASP had left them. A cell counts as relaxed if no force is over 0.15 eV/Å. A learned potential proposes how the ions follow a strain or a field, and directions in which it slides are pinned. That can leave one cell's modulus a fifth too high. The moduli are Voigt's averages, an upper bound. Neighbours are counted within 0.4 Å of the sum of their covalent radii but not across four-membered rings, and their means are over the atoms. The mean bond length averages each kind of bond's median. The formation energy is from the elements' crystals and molecules, whose runs had their own cutoff and k-meshes, with no correction. The electrons' responses are plain r²SCAN's. The spectrum is our DFT code's, of independent electrons on a 2×2×2 mesh, with the empty bands raised by HSE06's shift. Tauc's line is fitted where α is 100,000 to 400,000 per cm. The index is at 1550 nm, from that spectrum alone. The index leaves out the defects' absorption, below the Tauc gap or under 0.25 eV in r²SCAN. From that cut up to the foot of the range of Tauc's fit, or to 0.2 eV above the cut if that is higher, ε₂ is capped by a curve of Tauc's form, (1 − cut/E)², which is scaled to meet the spectrum there, so that ε₂ falls to zero with no step. That shape is a choice. The cut, and the share of ε₂ that the cap keeps, are the whole glass's. A nearly gapless cell's index can be a fifth from the others'.", "check_against_measurements": {"summary": "Against measurements on chalcogenide films and glasses, this method's mean error, and its root-mean-square error in a change, were: density 3% low and 4% (32 cases, and 1 with no value); Young's modulus 14% low and 20% (32 cases); index 7% high and 11% (18 cases); dielectric constant κ 4% high and 24% (8 cases, and 2 with no value); Tauc gap 22% low and 29% (27 cases). Over amorphous materials of all sorts, they were 1% high and 2% for 50 bond lengths, and 1% high and 13% for 53 coordination numbers. Between like materials the Tauc gap did no better than predicting no change. There were too few cases to judge dielectric constant κ. No formation energy or thermal conductivity was compared. The check didn't have the cap on the spectrum, or our DFT code's relaxation, spectra and levels, so the errors with those are untested.", "properties": {"density": {"bar": "met", "least_change_taken_as_resolved": "10%"}, "Young's modulus": {"bar": "missed, with an error in a change of 20%, against a bar of 13% and 44% for predicting no change", "least_change_taken_as_resolved": "22%"}, "refractive index": {"bar": "missed, with an error in a change of 11%, against a bar of 3.5% and 22% for predicting no change", "least_change_taken_as_resolved": "13%"}, "mean bond length": {"bar": "missed, with an error in a change of 2.7% among films, against a bar of 2% and 22% for predicting no change", "least_change_taken_as_resolved": "4%"}, "mean coordination number": {"bar": "missed, with an error in a change of 13% (15% among films), against a bar of 10% and 69% for predicting no change", "least_change_taken_as_resolved": "17%"}}, "failed": {"Tauc gap, between like materials": "an error in a change of 29%, against a bar of 9% and 24% for predicting no change"}}, "atoms_in_the_cell": {"As": 26, "Se": 71}, "density_g_per_cm3": 4.291, "youngs_modulus_gpa": null, "mean_coordination": 2.268, "mean_bond_length_angstrom": 2.404, "formation_energy_ev_per_atom": 0.008, "static_dielectric_constant": 9.296, "refractive_index": 2.703, "tauc_gap_ev": 1.705, "bulk_modulus_gpa": null, "shear_modulus_gpa": null, "electronic_dielectric_constant": 7.189, "hse06_gap_between_levels_at_gamma_ev": 1.92, "failures": [], "structure_from_the_learned_potential": {"cubic_cell_side_angstrom": 14.271, "positions_angstrom": {"As": [[13.738, 9.7, 10.353], [11.968, 8.225, 1.433], [5.684, 14.065, 12.67], [5.574, 9.494, 4.651], [5.153, 13.361, 8.842], [5.084, 8.673, 8.163], [2.52, 5.67, 12.331], [2.678, 10.882, 9.678], [9.534, 9.185, 12.898], [13.167, 12.32, 7.138], [13.26, 13.245, 13.663], [0.515, 9.36, 7.654], [5.897, 6.148, 5.294], [4.859, 0.675, 1.509], [6.956, 2.076, 7.742], [0.192, 3.4, 6.975], [11.795, 2.155, 4.63], [8.803, 4.525, 13.448], [11.191, 7.074, 10.209], [11.651, 5.235, 5.484], [10.982, 1.68, 13.025], [5.765, 5.129, 11.634], [9.725, 1.899, 9.603], [7.273, 7.499, 0.324], [2.684, 6.283, 7.283], [5.578, 11.55, 0.954]], "Se": [[6.492, 3.797, 13.527], [9.228, 0.71, 11.641], [9.178, 8.933, 5.962], [3.945, 12.95, 6.704], [4.736, 6.311, 8.567], [12.449, 10.544, 1.798], [6.958, 0.067, 0.469], [7.979, 3.588, 9.35], [8.393, 9.629, 0.7], [7.443, 4.39, 4.791], [9.928, 0.794, 4.022], [4.34, 9.446, 1.059], [1.527, 7.653, 8.971], [1.553, 8.898, 5.517], [11.129, 4.771, 11.025], [2.296, 4.047, 7.987], [13.742, 0.962, 2.383], [3.604, 9.704, 3.258], [9.031, 5.989, 1.082], [4.554, 3.241, 3.239], [4.531, 6.992, 12.59], [6.603, 7.665, 3.503], [7.202, 11.041, 3.767], [13.726, 14.253, 10.239], [1.095, 1.45, 5.703], [12.609, 10.934, 13.726], [1.304, 1.986, 3.423], [8.591, 7.174, 7.519], [11.007, 12.058, 6.037], [11.02, 13.009, 3.904], [3.721, 3.897, 11.232], [12.219, 11.631, 10.598], [10.125, 10.786, 9.903], [0.149, 3.366, 11.521], [6.526, 0.428, 4.654], [12.544, 6.482, 8.326], [7.426, 8.66, 8.872], [9.645, 7.839, 4.008], [0.093, 10.453, 4.496], [7.822, 7.582, 12.209], [7.337, 12.71, 5.44], [12.865, 7.963, 11.754], [12.82, 3.729, 9.752], [0.442, 12.64, 5.292], [11.118, 4.102, 3.399], [1.202, 1.54, 10.468], [3.245, 13.153, 10.296], [0.32, 13.229, 1.41], [9.697, 2.731, 0.496], [12.437, 8.614, 7.324], [3.858, 5.284, 4.333], [13.374, 5.696, 13.961], [4.743, 9.772, 10.286], [4.206, 0.621, 5.531], [12.75, 0.238, 8.081], [13.558, 3.763, 0.947], [1.489, 3.03, 0.254], [14.215, 7.492, 0.985], [6.684, 3.99, 2.594], [12.075, 7.779, 3.801], [8.54, 0.313, 8.208], [14.135, 5.119, 5.372], [4.846, 11.819, 12.976], [3.98, 12.853, 2.236], [3.819, 1.015, 13.613], [8.761, 11.147, 11.764], [2.785, 4.95, 0.364], [1.305, 10.544, 11.674], [5.048, 1.43, 9.135], [11.187, 14.095, 0.267], [11.043, 3.209, 6.696]]}}, "structure_relaxed_by_dft": {"cubic_cell_side_angstrom": 14.299, "positions_angstrom": {"As": [[13.501, 10.297, 10.509], [12.106, 8.794, 1.103], [4.781, 0.003, 12.462], [5.316, 9.086, 4.356], [5.222, 13.549, 9.184], [5.003, 8.78, 7.949], [2.56, 5.464, 11.906], [2.604, 11.126, 9.435], [9.519, 9.21, 12.421], [13.435, 12.569, 7.708], [13.552, 13.848, 0.028], [0.536, 9.574, 7.588], [5.056, 5.564, 4.728], [3.69, 0.559, 1.281], [7.345, 1.62, 7.603], [0.392, 3.441, 6.818], [11.566, 2.199, 5.333], [8.912, 4.173, 13.612], [11.347, 7.595, 9.946], [11.547, 5.37, 5.562], [10.597, 1.232, 13.477], [5.892, 5.016, 11.585], [9.509, 1.111, 10.159], [7.512, 7.251, 14.256], [2.614, 6.344, 7.291], [5.422, 11.748, 0.703]], "Se": [[6.511, 4.313, 13.834], [8.619, 0.452, 12.317], [9.405, 8.984, 5.556], [4.966, 11.901, 7.343], [4.784, 6.399, 8.38], [13.181, 10.745, 2.054], [5.875, 0.632, 0.243], [7.99, 2.91, 9.562], [8.436, 9.538, 0.227], [6.816, 4.349, 5.847], [9.916, 0.529, 4.797], [4.657, 9.391, 0.754], [1.604, 7.887, 8.872], [2.053, 9.706, 5.717], [10.79, 5.39, 10.805], [1.949, 4.361, 8.45], [13.921, 1.687, 3.06], [3.481, 9.249, 2.77], [9.441, 6.024, 0.77], [5.648, 2.147, 3.456], [4.508, 6.88, 12.246], [6.364, 7.128, 3.444], [6.888, 10.488, 3.18], [13.536, 0.211, 10.568], [2.273, 2.624, 5.512], [14.195, 11.503, 0.045], [1.621, 2.921, 3.281], [8.627, 7.509, 7.285], [11.666, 11.788, 6.255], [11.548, 13.181, 4.378], [3.956, 3.606, 11.235], [12.074, 11.736, 11.891], [10.405, 11.831, 10.174], [13.991, 3.669, 11.665], [6.638, 13.767, 4.831], [12.631, 6.659, 8.128], [7.372, 8.995, 8.537], [9.582, 7.605, 3.655], [0.876, 11.492, 4.702], [8.066, 7.312, 11.854], [7.8, 11.701, 4.946], [13.17, 8.12, 11.458], [12.406, 3.983, 9.838], [0.872, 13.31, 6.168], [11.037, 3.878, 3.692], [0.811, 1.967, 10.515], [2.94, 13.466, 9.99], [0.354, 13.936, 2.179], [9.434, 2.439, 0.899], [12.692, 8.635, 6.844], [4.725, 4.194, 2.756], [13.097, 5.987, 13.819], [4.659, 9.957, 10.082], [4.471, 12.994, 5.368], [12.505, 0.353, 8.452], [13.304, 4.206, 0.983], [1.089, 3.256, 0.159], [14.211, 7.741, 0.668], [7.713, 3.135, 4.035], [11.926, 7.653, 3.224], [8.426, 13.949, 8.561], [14.041, 5.297, 5.484], [4.72, 11.896, 12.699], [3.541, 12.555, 1.976], [2.622, 0.508, 13.402], [8.53, 11.159, 11.443], [2.547, 5.067, 0.007], [1.341, 10.742, 11.517], [4.962, 1.276, 8.007], [11.225, 13.719, 0.667], [10.688, 3.687, 7.064]]}}, "structure_as_vasp_had_left_it": {"cubic_cell_side_angstrom": 14.321, "positions_angstrom": {"As": [[13.764, 9.801, 10.396], [12.03, 8.199, 1.423], [5.699, 13.968, 12.533], [5.684, 9.565, 4.688], [5.257, 13.339, 8.843], [5.13, 8.683, 8.165], [2.468, 5.582, 12.243], [2.714, 10.956, 9.662], [9.604, 9.327, 12.957], [13.274, 12.468, 7.292], [13.291, 13.322, 13.825], [0.526, 9.399, 7.705], [5.889, 6.183, 5.263], [4.819, 0.725, 1.27], [6.975, 2.175, 7.697], [0.165, 3.468, 6.944], [11.786, 2.222, 4.801], [8.849, 4.486, 13.539], [11.271, 7.141, 10.269], [11.645, 5.332, 5.479], [10.943, 1.625, 13.107], [5.782, 5.304, 11.732], [9.689, 2.013, 9.707], [7.373, 7.497, 0.28], [2.67, 6.35, 7.373], [5.633, 11.635, 0.968]], "Se": [[6.518, 3.818, 13.501], [9.181, 0.725, 11.686], [9.156, 8.932, 5.982], [4.061, 12.766, 6.698], [4.749, 6.33, 8.618], [12.723, 10.47, 1.795], [6.941, 0.108, 0.252], [7.907, 3.65, 9.405], [8.46, 9.635, 0.739], [7.454, 4.476, 4.705], [10.002, 0.76, 4.173], [4.386, 9.537, 1.177], [1.526, 7.706, 9.06], [1.635, 9.012, 5.585], [11.214, 4.821, 11.071], [2.201, 4.133, 8.104], [13.665, 0.983, 2.49], [3.668, 9.862, 3.373], [9.042, 5.928, 1.145], [4.539, 3.237, 3.27], [4.392, 6.959, 12.838], [6.507, 7.693, 3.446], [7.28, 11.117, 3.742], [13.851, 0.044, 10.258], [1.245, 1.608, 5.662], [12.768, 10.97, 13.772], [1.246, 2.082, 3.38], [8.619, 7.175, 7.572], [11.126, 12.067, 6.196], [11.163, 13.042, 4.079], [3.864, 3.932, 11.172], [12.226, 11.723, 10.649], [10.149, 10.863, 9.961], [0.204, 3.34, 11.617], [6.629, 0.34, 4.852], [12.587, 6.528, 8.357], [7.455, 8.647, 8.924], [9.585, 7.85, 4.007], [0.1, 10.55, 4.631], [8.072, 7.528, 12.254], [7.458, 12.651, 5.546], [12.957, 8.055, 11.833], [12.926, 3.79, 9.846], [0.469, 12.732, 5.401], [11.134, 4.108, 3.446], [1.261, 1.642, 10.375], [3.331, 13.203, 10.298], [0.174, 13.265, 1.616], [9.68, 2.664, 0.552], [12.516, 8.622, 7.282], [3.843, 5.269, 4.334], [13.317, 5.589, 13.938], [4.756, 9.787, 10.279], [4.244, 0.389, 5.544], [12.79, 0.36, 8.17], [13.466, 3.612, 0.811], [1.381, 2.835, 0.172], [14.215, 7.287, 1.016], [6.607, 4.055, 2.527], [12.029, 7.864, 3.82], [8.64, 0.492, 8.133], [14.165, 5.207, 5.394], [5.047, 11.667, 12.966], [4.005, 12.985, 2.148], [3.75, 0.784, 13.414], [8.725, 11.225, 11.798], [2.675, 4.769, 0.2], [1.302, 10.713, 11.653], [5.016, 1.364, 8.948], [11.141, 14.078, 0.286], [10.975, 3.396, 6.791]]}}, "notes_on_the_results": {"why_null": "Values of youngs_modulus_gpa, bulk_modulus_gpa and shear_modulus_gpa that aren't known to be sound are left out."}, "run_times": ["melt and quench on a learned NEP in LAMMPS, and an anneal on PET-MAD-S 1.6, 6 runs (97 to 103 atoms): 1,077 to 1,174 s each on 4 vCPUs (AMD EPYC).", "r²SCAN+rVV10 relaxation in our DFT code, 6 runs (97 to 103 atoms): 100 to 579 s each on 8 vCPUs (AMD EPYC).", "r²SCAN optical spectrum and HSE06 levels in our DFT code, 6 runs (97 to 103 atoms): 118 to 340 s each on 16 vCPUs (AMD EPYC, Intel Xeon)."]}